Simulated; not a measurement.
{"formula": "Sn(BF4)2", "space_group": "C2/m", "property": "Seebeck coefficient against doping and temperature", "of": {"carriers": "electrons"}, "method": {"name": "Boltzmann equation at a constant relaxation time, on r²SCAN's bands with spin–orbit coupling and without rVV10", "program": "The DFT code and BoltzTraP2 26.3.1", "known_error": "In our only tests with gaps over 1 eV in r²SCAN, on three oxides and TiCoSb, whose gaps reach 2.2 eV, it fell short of all 14 measured coefficients, typically by a third."}, "notes": ["BoltzTraP2 interpolated the bands from 243 k-points that symmetry leaves distinct, and misses further points near the edges by about 1 meV.", "Each mass is that of one parabolic band with as many electrons and the same conductivity or Seebeck coefficient.", "The values without an axis are for grains of all orientations side by side. In so low a symmetry the axes are the conductivity's principal ones, which are found anew at each doping and temperature.", "While one sign of carrier conducts, the coefficient depends on how the relaxation time changes with energy, and not on its length. The second set of values has scattering in proportion to the density of states, which in doped crystals missed measurements by more, nearly always falling short, and sometimes had the wrong sign.", "The highest power factor is sought among the dopings of 10¹⁷ to 10²¹ per cm³ that give the coefficient the carriers' own sign, and leave the Fermi level within 0.5 eV of the gap.", "Doping only moves the Fermi level in the static crystal's bands, which is crude at 10²¹ per cm³. Phonon drag and polarons are left out, and whether the crystal can be so doped or so heated isn't calculated.", "The remaining notes are on the crystal's structure and ground state.", "The gap of a halide in r²SCAN+rVV10 is typically 25 to 35% too narrow, by our tests."], "structure": {"cell": {"a": 9.381, "b": 4.92, "c": 6.024, "beta": 113.25}, "sites": [["Sn", "2a", 0, 0, 0], ["B", "4i", 0.2057, 0, 0.6922], ["F", "4i", 0.1634, 0, 0.4424], ["F", "4i", 0.3686, 0, 0.8103], ["F", "8j", 0.1459, 0.2293, 0.7634]], "relaxed_in": "r²SCAN+rVV10", "starting_structure": "a calculated one from the Alexandria database"}, "values": {"net_doping_per_cm3": [1e+18, 1e+19, 1e+20, 1e+21], "seebeck_coefficient_microvolt_per_K": {"300 K": [-536, -339, -157, -43], "600 K": [-629, -431, -239, -83], "900 K": [-685, -487, -291, -116]}, "seebeck_coefficient_with_scattering_by_density_of_states_microvolt_per_K": {"300 K": [-480, -285, -111, -5], "600 K": [-568, -371, -180, -22], "900 K": [-621, -423, -228, -50]}, "seebeck_coefficient_by_axis_microvolt_per_K": {"best conducting": {"300 K": [-534, -337, -155, -47], "600 K": [-633, -436, -244, -91], "900 K": [-692, -494, -299, -125]}, "second": {"300 K": [-537, -341, -159, -38], "600 K": [-624, -426, -233, -74], "900 K": [-676, -478, -282, -105]}, "third": {"300 K": [-536, -339, -157, -44], "600 K": [-630, -432, -240, -85], "900 K": [-686, -488, -293, -118]}}, "conductivity_over_relaxation_time_1e18_per_ohm_m_s": {"300 K": [0.019, 0.19, 1.8, 14], "600 K": [0.017, 0.17, 1.6, 12], "900 K": [0.013, 0.13, 1.3, 9.6]}, "conductivity_over_relaxation_time_by_axis_1e18_per_ohm_m_s": {"best conducting": {"300 K": [0.022, 0.22, 2.1, 16], "600 K": [0.019, 0.19, 1.8, 14], "900 K": [0.015, 0.15, 1.5, 12]}, "second": {"300 K": [0.021, 0.21, 2.0, 14], "600 K": [0.019, 0.18, 1.8, 12], "900 K": [0.014, 0.14, 1.4, 9.7]}, "third": {"300 K": [0.015, 0.15, 1.4, 10], "600 K": [0.013, 0.13, 1.2, 9.2], "900 K": [0.01, 0.1, 0.98, 7.4]}}, "fermi_level_above_the_conduction_band_bottom_eV": {"300 K": [-0.1, -0.04, 0.04, 0.22], "600 K": [-0.25, -0.13, 0.0, 0.19], "900 K": [-0.44, -0.26, -0.08, 0.15]}, "conductivity_mass_in_electron_masses": {"300 K": [1.5, 1.5, 1.5, 2.1], "600 K": [1.7, 1.7, 1.8, 2.4], "900 K": [2.1, 2.1, 2.2, 2.9]}, "seebeck_mass_in_electron_masses": {"300 K": [1.4, 1.4, 1.4, 1.4], "600 K": [1.4, 1.4, 1.4, 1.5], "900 K": [1.5, 1.5, 1.5, 1.4]}, "highest_power_factor_over_relaxation_time_1e10_W_per_m_K2_s": {"300 K": 4.6, "600 K": 11, "900 K": 15}, "doping_at_that_power_factor_per_cm3": {"300 K": 1e+20, "600 K": 3e+20, "900 K": 4e+20}, "seebeck_coefficient_at_that_power_factor_microvolt_per_K": {"300 K": -139, "600 K": -155, "900 K": -173}, "gap_of_these_bands_eV": 5.3}, "ground_state": {"method": "r²SCAN+rVV10", "program": "dft", "energy_above_hull_meV_per_atom": 0, "magnetic_order": "none"}, "notes_on_the_results": {"notes": ["The bands have a gap of 5.30 eV, against a gap of 5.37 eV without spin–orbit coupling.", "Within 0.3 eV of their bottom, the conduction bands have minima at the zone-boundary point k = (1, 0, 0) (one valley). Here k is in the reciprocal axes of the conventional cell. Valleys with a barrier of under 15 meV between them count as one."]}, "run_times": {"this_property": ["r²SCAN single point, 2 runs (11 atoms): 5 s (72 k-points) and 14 s (360 k-points) on 4 vCPUs (AMD EPYC).", "r²SCAN single point with band energies (11 atoms, 72 k-points, bands at 155 k-points): 7 s on 16 vCPUs (AMD EPYC).", "r²SCAN single point with band energies, 2 runs (11 atoms, 72 k-points): 6 s (bands at 27 k-points) and 7 s (bands at 15 k-points) on 4 vCPUs (AMD EPYC).", "r²SCAN+SOC single point with band energies, 2 runs (11 atoms, 72 k-points): 13 s (bands at 106 k-points) and 21 s (bands at 177 k-points) on 16 vCPUs (AMD EPYC).", "BoltzTraP2, band interpolation and Boltzmann transport (11 atoms, 3 bands, 243 irreducible k-points): 4 s on 4 vCPUs (AMD EPYC).", "BoltzTraP2, band interpolation and search for valleys (11 atoms, 3 bands, 243 irreducible k-points): 2 s on 4 vCPUs (AMD EPYC).", "Together these used 13 vCPU-minutes."]}}